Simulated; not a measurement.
{"formula": "BaBe2Si2O7", "space_group": "Pmn2_1", "property": "Raman spectrum", "method": {"name": "harmonic modes at Γ, from force constants, Born charges and Raman tensors by perturbation theory in r²SCAN, with Placzek's formula for a powder's areas at 532 nm and 300 K, off resonance", "program": "The DFT code, with our own scripts for the modes, their symmetries and their areas", "known_error": "In our tests on 40 insulators, half of 110 measured Raman lines were met within 1.4%, and nine in ten within 7%; the line of largest area was the one that is measured strongest in 8 of 10 crystals (whose spectra we took from memory), and no efficiency was set against a measured one."}, "notes": ["Strongest means of largest area. Widths aren't calculated, and a narrow line may stand taller.", "Only a few kinds of bond are examined in naming a mode's motion, so it may also stretch others.", "The remaining notes are on the crystal's structure and ground state.", "The gap in r²SCAN is typically 20 to 30% too narrow, by our tests."], "caution": "Some of these results are doubtful; see the notes after them.", "values": {"lines_allowed_by_symmetry": 69, "strongest_line_cm-1": 960, "strongest_line_percent_of_area": 14, "strongest_line_efficiency_1e-9_per_cm_per_sr": 10, "total_efficiency_1e-9_per_cm_per_sr": 74, "lines": [{"frequency_cm-1": 73, "symmetry": "A1", "area_percent_of_strongest": 8, "kinetic_energy_and_motion": "Ba 97%"}, {"frequency_cm-1": 80, "symmetry": "B2", "area_percent_of_strongest": 5, "kinetic_energy_and_motion": "Ba 97%"}, {"frequency_cm-1": 95, "symmetry": "B1", "area_percent_of_strongest": 2, "kinetic_energy_and_motion": "Ba 54%, O 29%"}, {"frequency_cm-1": 99, "symmetry": "A2", "area_percent_of_strongest": "<1", "kinetic_energy_and_motion": "Ba 89%"}, {"frequency_cm-1": 104, "symmetry": "B2", "area_percent_of_strongest": 7, "kinetic_energy_and_motion": "Ba 57%, O 28%"}, {"frequency_cm-1": 109, "symmetry": "A1", "area_percent_of_strongest": 10, "kinetic_energy_and_motion": "Ba 56%, O 30%"}, {"frequency_cm-1": 119, "symmetry": "B1", "area_percent_of_strongest": "<1", "kinetic_energy_and_motion": "O 62%, Si 24%"}, {"frequency_cm-1": 124, "symmetry": "A2", "area_percent_of_strongest": "<1", "kinetic_energy_and_motion": "O 57%, Si 24%"}, {"frequency_cm-1": 177, "symmetry": "A2", "area_percent_of_strongest": 37, "kinetic_energy_and_motion": "O 73%, Si 25%"}, {"frequency_cm-1": 192, "symmetry": "B2", "area_percent_of_strongest": "<1", "kinetic_energy_and_motion": "O 78%, Si 18%"}, {"frequency_cm-1": 205, "symmetry": "B1", "area_percent_of_strongest": 27, "kinetic_energy_and_motion": "O 89%"}, {"frequency_cm-1": 206, "symmetry": "A1", "area_percent_of_strongest": 7, "kinetic_energy_and_motion": "O 66%, Si 30%"}, {"frequency_cm-1": 208, "symmetry": "B2", "area_percent_of_strongest": 10, "kinetic_energy_and_motion": "O 83%"}, {"frequency_cm-1": 211, "symmetry": "A1", "area_percent_of_strongest": 32, "kinetic_energy_and_motion": "O 92%"}, {"frequency_cm-1": 227, "symmetry": "A2", "area_percent_of_strongest": 1, "kinetic_energy_and_motion": "O 82%"}, {"frequency_cm-1": 240, "symmetry": "B2", "area_percent_of_strongest": "<1", "kinetic_energy_and_motion": "O 73%, Si 16%"}, {"frequency_cm-1": 271, "symmetry": "A1", "area_percent_of_strongest": 17, "kinetic_energy_and_motion": "O 91%"}, {"frequency_cm-1": 303, "symmetry": "B1", "area_percent_of_strongest": 1, "kinetic_energy_and_motion": "O 61%, Si 34%"}, {"frequency_cm-1": 305, "symmetry": "A2", "area_percent_of_strongest": 12, "kinetic_energy_and_motion": "O 87%"}, {"frequency_cm-1": 330, "symmetry": "A1", "area_percent_of_strongest": 38, "kinetic_energy_and_motion": "O 99%"}, {"frequency_cm-1": 344, "symmetry": "A2", "area_percent_of_strongest": 1, "kinetic_energy_and_motion": "O 59%, Si 36%"}, {"frequency_cm-1": 348, "symmetry": "B2", "area_percent_of_strongest": "<1", "kinetic_energy_and_motion": "O 88%"}, {"frequency_cm-1": 372, "symmetry": "A1", "area_percent_of_strongest": 48, "kinetic_energy_and_motion": "O 82%"}, {"frequency_cm-1": 383, "symmetry": "A2", "area_percent_of_strongest": 2, "kinetic_energy_and_motion": "O 69%, Si 21%"}, {"frequency_cm-1": 390, "symmetry": "B1", "area_percent_of_strongest": "<1", "kinetic_energy_and_motion": "O 95%"}, {"frequency_cm-1": 391, "symmetry": "B2", "area_percent_of_strongest": 29, "kinetic_energy_and_motion": "O 92%"}, {"frequency_cm-1": 429, "symmetry": "A1", "area_percent_of_strongest": 16, "kinetic_energy_and_motion": "O 66%, Si 26%"}, {"frequency_cm-1": 432, "symmetry": "B1", "area_percent_of_strongest": 7, "kinetic_energy_and_motion": "O 76%, Si 15%"}, {"frequency_cm-1": 437, "symmetry": "B2", "area_percent_of_strongest": 19, "kinetic_energy_and_motion": "O 89%"}, {"frequency_cm-1": 446, "symmetry": "A2", "area_percent_of_strongest": 5, "kinetic_energy_and_motion": "O 67%, Si 19%"}, {"frequency_cm-1": 457, "symmetry": "A1", "area_percent_of_strongest": 5, "kinetic_energy_and_motion": "O 75%"}, {"frequency_cm-1": 464, "symmetry": "B1", "area_percent_of_strongest": 1, "kinetic_energy_and_motion": "O 65%, Si 32%"}, {"frequency_cm-1": 470, "symmetry": "B2", "area_percent_of_strongest": 2, "kinetic_energy_and_motion": "O 86%"}, {"frequency_cm-1": 495, "symmetry": "B1", "area_percent_of_strongest": 6, "kinetic_energy_and_motion": "O 68%, Si 20%"}, {"frequency_cm-1": 515, "symmetry": "A1", "area_percent_of_strongest": 5, "kinetic_energy_and_motion": "O 55%, Be 32%"}, {"frequency_cm-1": 518, "symmetry": "A2", "area_percent_of_strongest": "<1", "kinetic_energy_and_motion": "O 47%, Be 32%, Si 21%"}, {"frequency_cm-1": 546, "symmetry": "B2", "area_percent_of_strongest": 1, "kinetic_energy_and_motion": "O 60%, Be 20%, Si 20%"}, {"frequency_cm-1": 575, "symmetry": "A1", "area_percent_of_strongest": 4, "kinetic_energy_and_motion": "O 56%, Be 35%"}, {"frequency_cm-1": 577, "symmetry": "A2", "area_percent_of_strongest": 2, "kinetic_energy_and_motion": "O 77%"}, {"frequency_cm-1": 604, "symmetry": "B1", "area_percent_of_strongest": "<1", "kinetic_energy_and_motion": "O 72%, Si 18%"}, {"frequency_cm-1": 612, "symmetry": "B2", "area_percent_of_strongest": "<1", "kinetic_energy_and_motion": "O 74%, Si 17%"}, {"frequency_cm-1": 618, "symmetry": "A2", "area_percent_of_strongest": "<1", "kinetic_energy_and_motion": "Be 52%, O 46%; stretches Be–O"}, {"frequency_cm-1": 619, "symmetry": "A1", "area_percent_of_strongest": 4, "kinetic_energy_and_motion": "O 55%, Be 42%; stretches Be–O"}, {"frequency_cm-1": 688, "symmetry": "A1", "area_percent_of_strongest": 90, "kinetic_energy_and_motion": "O 56%, Si 32%"}, {"frequency_cm-1": 693, "symmetry": "B2", "area_percent_of_strongest": 27, "kinetic_energy_and_motion": "O 46%, Si 40%"}, {"frequency_cm-1": 710, "symmetry": "B1", "area_percent_of_strongest": 3, "kinetic_energy_and_motion": "Be 80%; stretches Be–O"}, {"frequency_cm-1": 721, "symmetry": "B1", "area_percent_of_strongest": 3, "kinetic_energy_and_motion": "Be 73%, O 21%; stretches Be–O"}, {"frequency_cm-1": 723, "symmetry": "B2", "area_percent_of_strongest": 3, "kinetic_energy_and_motion": "Be 74%, O 19%; stretches Be–O"}, {"frequency_cm-1": 736, "symmetry": "A2", "area_percent_of_strongest": 2, "kinetic_energy_and_motion": "Be 65%, O 29%; stretches Be–O"}, {"frequency_cm-1": 745, "symmetry": "B2", "area_percent_of_strongest": "<1", "kinetic_energy_and_motion": "Be 60%, O 30%; stretches Be–O"}, {"frequency_cm-1": 766, "symmetry": "A1", "area_percent_of_strongest": 5, "kinetic_energy_and_motion": "Be 51%, O 28%, Si 21%; stretches Be–O"}, {"frequency_cm-1": 766, "symmetry": "B1", "area_percent_of_strongest": 2, "kinetic_energy_and_motion": "Be 53%, O 44%; stretches Be–O"}, {"frequency_cm-1": 797, "symmetry": "A2", "area_percent_of_strongest": "<1", "kinetic_energy_and_motion": "Be 79%, O 15%; stretches Be–O"}, {"frequency_cm-1": 806, "symmetry": "B2", "area_percent_of_strongest": "<1", "kinetic_energy_and_motion": "O 46%, Be 37%, Si 17%"}, {"frequency_cm-1": 812, "symmetry": "A1", "area_percent_of_strongest": 16, "kinetic_energy_and_motion": "Be 75%, O 19%; stretches Be–O"}, {"frequency_cm-1": 900, "symmetry": "B1", "area_percent_of_strongest": 3, "kinetic_energy_and_motion": "O 65%, Si 19%, Be 16%; stretches Si–O"}, {"frequency_cm-1": 920, "symmetry": "A2", "area_percent_of_strongest": 2, "kinetic_energy_and_motion": "O 81%; stretches Si–O"}, {"frequency_cm-1": 934, "symmetry": "A2", "area_percent_of_strongest": 3, "kinetic_energy_and_motion": "O 70%, Si 29%; stretches Si–O"}, {"frequency_cm-1": 935, "symmetry": "A1", "area_percent_of_strongest": 20, "kinetic_energy_and_motion": "O 56%, Si 43%; stretches Si–O"}, {"frequency_cm-1": 953, "symmetry": "B1", "area_percent_of_strongest": 3, "kinetic_energy_and_motion": "O 64%, Si 36%; stretches Si–O"}, {"frequency_cm-1": 960, "symmetry": "A1", "area_percent_of_strongest": 100, "kinetic_energy_and_motion": "O 78%, Si 18%; stretches Si–O"}, {"frequency_cm-1": 963, "symmetry": "B2", "area_percent_of_strongest": 28, "kinetic_energy_and_motion": "O 62%, Si 37%; stretches Si–O"}, {"frequency_cm-1": 976, "symmetry": "A2", "area_percent_of_strongest": 2, "kinetic_energy_and_motion": "O 61%, Si 38%; stretches Si–O"}, {"frequency_cm-1": 980, "symmetry": "A1", "area_percent_of_strongest": 15, "kinetic_energy_and_motion": "O 61%, Si 39%; stretches Si–O"}, {"frequency_cm-1": 986, "symmetry": "B1", "area_percent_of_strongest": "<1", "kinetic_energy_and_motion": "O 73%; stretches Si–O"}, {"frequency_cm-1": 999, "symmetry": "B1", "area_percent_of_strongest": 1, "kinetic_energy_and_motion": "O 64%, Si 33%; stretches Si–O"}, {"frequency_cm-1": 1002, "symmetry": "B2", "area_percent_of_strongest": "<1", "kinetic_energy_and_motion": "O 61%, Si 39%; stretches Si–O"}, {"frequency_cm-1": 1013, "symmetry": "A2", "area_percent_of_strongest": 3, "kinetic_energy_and_motion": "O 71%, Si 28%; stretches Si–O"}, {"frequency_cm-1": 1055, "symmetry": "B2", "area_percent_of_strongest": "<1", "kinetic_energy_and_motion": "O 49%, Be 38%; stretches Be–O"}], "optical_modes_by_where_symmetry_allows_them": {"Raman": "17A2", "Raman and infrared": "18A1 + 16B1 + 18B2"}, "mean_electronic_permittivity": 2.9}, "structure": {"cell": {"a": 11.648, "b": 4.918, "c": 4.675}, "sites": [["Ba", "2a", 0, 0.2027, 0], ["Be", "4b", 0.2491, 0.8308, 0.007], ["Si", "4b", 0.1285, 0.675, 0.5209], ["O", "2a", 0, 0.7751, 0.4093], ["O", "4b", 0.133, 0.7302, 0.8603], ["O", "4b", 0.1394, 0.3553, 0.4522], ["O", "4b", 0.2231, 0.8663, 0.3579]], "relaxed_in": "r²SCAN", "starting_structure": "a measured one from the Crystallography Open Database"}, "ground_state": {"method": "r²SCAN", "program": "dft", "energy_above_hull_meV_per_atom": 0, "magnetic_order": "none"}, "notes_on_the_results": {"notes": ["The line at 688 cm⁻¹ is 90% as strong as the strongest, so a small error could make them change places.", "In the vibration at 960 cm⁻¹, with the largest move of an atom taken as 0.1 Å, the first-order changes of length include 0.00 to +0.11 Å for Be–O (1.59 to 1.68 Å long, and changing most at 1.59), −0.12 to +0.05 Å for Si–O (1.61 to 1.66 Å long, and changing most at 1.61) and −0.02 to +0.03 Å for Ba–O (2.77 to 3.31 Å long, and changing most at 3.31).", "For the three strongest lines, the sites with at least 15% of the kinetic energy are: O2 (36%), O3 (27%) and Si (18%) in the A1 line at 960 cm⁻¹; Si (32%), O4 (20%) and O1 (16%) in the A1 line at 688 cm⁻¹; O1 (37%) and O2 (27%) in the A1 line at 372 cm⁻¹. An element's sites are numbered in the structure's order.", "Polar modes are given at their transverse frequencies, with only the Raman area that is scattered within about 15 cm⁻¹ of those. Their longitudinal and oblique waves scatter at other frequencies, up to 1097 cm⁻¹, and are left out of the lines, the total and the shares.", "A separate calculation of its harmonic spectrum, by frozen waves, found no imaginary mode at its own wavevectors."]}, "run_times": {"this_property": ["r²SCAN DFPT Γ-point phonons, permittivity and Born charges with their ground state (24 atoms, 32 k-points, further k-points of its own for the field's response): 42 s on 16 vCPUs (AMD EPYC).", "r²SCAN DFPT Raman tensors and χ⁽²⁾ with their ground state (24 atoms, 32 k-points, further k-points of its own for the field's response): 40 s on 16 vCPUs (AMD EPYC).", "Together these used 22 vCPU-minutes."]}}